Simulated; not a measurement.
{"formula": "MgSe2", "space_group": "Pa-3", "property": "point defect", "of": {"defect": "Cl on Se's site"}, "method": {"name": "HSE06 supercell at one k-point, with the atoms held where r²SCAN left them after a search in PBEsol, and corrected for its size", "program": "VASP 6.6.1, with our DFT code for the band gap and the permittivities, and pydefect 0.10.1 for the correction", "known_error": "Twenty donors' levels were 0.13 eV from measured ones on average, but the eight deeper than 0.1 eV were 0.3 off and the worst 1.2; it binds localised holes less deeply than our study in r²SCAN, by up to 2 eV in the widest gaps."}, "notes": ["Charges from +1 to −1 were calculated, in a supercell of 48 atoms whose images lie 11.2 Å apart. There, at one mean-value k-point, away from Γ, VASP relaxed eleven defect structures with PBEsol, and then, with r²SCAN, the best at each charge that the defect held. A relaxation stops, often at its first step in the second functional, once it is predicted to gain under 4 meV more in the first or 8 meV in the second, and that gain is counted. One that runs out of steps may have up to 50 meV left. The size correction (after Kumagai and Oba) uses a static permittivity of 10.1.", "Only the nearest neighbours are listed, so longer bonds may be left out.", "The remaining notes are on the crystal's structure and ground state.", "The gap in r²SCAN is typically 20 to 30% too narrow, by our tests."], "caution": "Some of these results are doubtful; see the notes after them.", "structure": {"cell": {"a": 6.473}, "sites": [["Mg", "4a", 0, 0, 0], ["Se", "8c", 0.394, 0.394, 0.394]], "relaxed_in": "r²SCAN", "starting_structure": "a calculated one from the Materials Project"}, "values": {"host_band_gap_eV": 2.64, "stable_charges": [0, -1], "further_charges_may_be_stable": true, "transition_levels": [{"charges": "0/-1", "above_valence_band_eV": 1.18, "below_conduction_band_eV": 1.46}]}, "ground_state": {"method": "r²SCAN", "program": "our DFT code", "energy_above_hull_meV_per_atom": 0, "magnetic_order": "none"}, "notes_on_the_results": {"notes": ["VASP then ran HSE06 on three of the defect's structures and on the perfect cell, with the atoms held. Those are the states that were stable in r²SCAN or might become so, and the hybrid hasn't tested any other charge. The valence-band top is the perfect cell's highest level, moved by r²SCAN's step from its k-point to the true top, and the gap of 2.6 eV is HSE06's by our DFT code.", "As the Fermi level rises through the gap, the defect's charge goes from 0 to −1. (0/−1) lies 1.18 eV above the valence-band top and 1.46 eV below the conduction-band bottom. No positive state was found to be stable in the gap (but no starting structure put a second hole into the first one's distortion).", "Counting from the valence-band top, the study from r²SCAN's energies, in the same gap, has (0/−1) at 1.38 eV. That study's energy at a charge of 0 isn't plain r²SCAN's, whose self-interaction tends to spread a carrier. The trapped hole's energy is taken from its orbital, as calculated in the same structure without that carrier.", "At a charge of 0, with one unpaired electron and 72% of the atoms' spin on one Se, it has 3 Mg at 2.62 Å and 1 Se at 2.96 Å, where Se had 1 Se at 2.38 Å and 3 Mg at 2.73 Å, and lies 0.3 Å off the site. At a charge of −1, it has 3 Mg at 2.55 Å, where Se had 1 Se at 2.38 Å and 3 Mg at 2.73 Å (of which 1 Se is now 3.20 Å away), and lies 0.6 Å off the site.", "With self-interaction taken out, the study in r²SCAN traps a hole 1.38 eV from the valence-band top, at a charge of 0. Methods can differ by half an eV or more on such a carrier, even on one structure.", "HSE06 often makes so wide a gap too narrow, by a few tenths of an eV or, in the widest, by over 2 eV, so levels may lie further from one edge or both than is given, and one just inside the true gap may be missed."]}, "run_times": {"this_property": ["Our DFT code, r²SCAN single point (12 atoms, 32 k-points): 5 s on 4 vCPUs (AMD EPYC).", "Our DFT code, HSE06 single point with band energies (12 atoms, 32 k-points, bands at 2 k-points): 33 s on 16 vCPUs (AMD EPYC).", "Our DFT code, r²SCAN single point with band energies (12 atoms, 5×5×5 k-mesh, bands at 4 k-points): 9 s on 4 vCPUs (AMD EPYC).", "Our DFT code, r²SCAN DFPT Γ-point phonons, permittivity and Born charges with their ground state (12 atoms, 54 k-points, further k-points of its own for the field's response): 22 s on 16 vCPUs (AMD EPYC).", "pydefect, finite-size charge corrections, 22 runs: 2 to 4 s each on 4 vCPUs (AMD EPYC), summing to 58 s.", "Its runs, timed or not, include those on the perfect crystal, and the semilocal search for the defect's structures."]}}